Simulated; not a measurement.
{"material": "Cmcm CaAg(010) on I4/mmm Pa(110)", "family": "joints between two conductors", "design": {"substrate": "Pa", "film": "CaAg", "fit": 1}, "method": "One abrupt interface between two stoichiometric slabs in vacuum, at 0 K, with the film strained to the substrate. Indices are on the axes of each space group's standard setting. Each crystal was relaxed beforehand in r²SCAN+rVV10 in VASP. The learned potential PET-MAD ranked its faces and endings, and with D3 chose the arrangement, and but for magnetic metals and some other magnets set the film's thinning and inner displacements and each slab's far face, which DFT holds as they are. r²SCAN+rVV10 in our DFT code (PAW, 480 eV, dipole correction) relaxed up to 6 Å on each side of the interface, and the same atoms of each slab alone, for up to three pairs of endings. The values are those of the pair with the highest work of separation less the cost of its two cuts, which is the potential's less what the bare slabs gain in DFT.", "check_against_measurements": {"summary": "The works were compared with published values for 30 pairs. The 6 pairs of solid elements, whose values rest on estimated surface energies, were 0.27 J/m² off (root mean square), but the 24 of a metal on a carbide, nitride or boride, mostly measured as liquid drops and then raised by 28% (the median by which the solid metals' calculated surface energies exceed their liquids' measured surface tensions), were 1.3 J/m² too high on average, and their differences hardly beat predicting none (1.15 against 1.26 J/m²). The work functions of 41 faces, nearly all of elements, were 0.31 eV off, and 0.11 eV too low on average. Works between other compounds, and the distance, are unchecked. About a fifth of the library was added after this comparison: most of its magnets, ordered alloys and semimetals, every crystal of over 24 atoms, and those with Pr, Nd or a noble gas.", "properties": {"work of separation": {"bar": "missed, with an error in a change of 1.18 J/m², against a bar of 0.45 and 1.44 for predicting no change", "least_change_taken_as_resolved": "1.45 J/m²"}, "contact potential": {"bar": "missed, with an error in a change of 0.41 eV, against a bar of 0.30 and 0.82 for predicting no change", "least_change_taken_as_resolved": "0.45 eV"}}}, "warnings": ["Nothing tests how far the two crystals would react in time, or whether this interface could be grown. Other faces, endings or oxygen contents can give very different values."], "caution": "Some of these results are doubtful; see the notes after them.", "substrate": {"formula": "Pa", "space_group": "I4/mmm", "lattice_lengths_A": [3.911, 3.911, 3.18], "face": "(110)", "cells_in_the_ending": 1, "outer_planes_before_relaxing": "Pa, Pa at 2.8 Å", "bare_work_function_eV": 3.68}, "film": {"formula": "CaAg", "space_group": "Cmcm", "lattice_lengths_A": [3.979, 11.276, 4.695], "face": "(010)", "cells_in_the_ending": 1, "outer_planes_before_relaxing": "Ca, Ag at 0.8 Å, Ag at 2.4 Å", "on_the_relaxed_bare_face": "each element's outermost atom lies at a depth of 0.0 Å for Ca and 0.7 Å for Ag", "note": "The lattice lengths are the unstrained crystal's, and the bare levels the strained film's.", "bare_work_function_eV": 2.66}, "fit": "4 cells of CaAg(010) on 9 of Pa(110), with [201] along [001], in 79.2 Å² and 93 atoms; the film is strained by +3.9% and +1.9% in the plane and −2.5% along its normal", "values": {"work_of_separation_J_per_m2": 1.47, "shortest_distance_across_A": 3.18, "contact_potential_eV": -1.02}, "standard_errors": {}, "definitions": {"work_of_separation_J_per_m2": "The energy to part the interface into two relaxed slabs, with the film still strained.", "shortest_distance_across_A": "The shortest distance between an atom of the substrate and one of the film.", "contact_potential_eV": "The film's work function less the substrate's, on the bare faces that join."}, "search": ["the learned potential PET-MAD, with D3's dispersion, relaxed 32 placings, and has a work of separation of 1.92 J/m² for this one", "CaAg ends, before relaxing and in one cell of its face, in Ca, Ag at 0.8 Å, Ag at 2.4 Å"], "other_endings": [], "bonding": "shortest distance across 3.18 Å (Ag–Pa, the film's atom first); contacts within 1.17 times their covalent radii and 0.7 Å of both atoms' shortest: Ag–Pa 11.4 per nm² at 3.18–3.98 Å, Ca–Pa 15.2 per nm² at 3.25–3.89 Å", "structure": {"cell_A": [[9.541, 0.0, 0.0], [4.77, 8.297, 0.0], [0.0, 0.0, 40.96]], "symbols": "Pa Pa Pa Pa Pa Pa Pa Pa Pa Pa Pa Pa Pa Pa Pa Pa Pa Pa Pa Pa Pa Pa Pa Pa Pa Pa Pa Pa Pa Pa Pa Pa Pa Pa Pa Pa Pa Pa Pa Pa Pa Pa Pa Pa Pa Ca Ag Ag Ca Ca Ag Ag Ca Ca Ag Ag Ca Ca Ag Ag Ca Ca Ag Ag Ca Ca Ag Ag Ca Ca Ag Ag Ca Ca Ag Ag Ca Ca Ag Ag Ca Ca Ag Ag Ca Ca Ag Ag Ca Ca Ag Ag Ca", "substrate_atoms": 45, "positions_from_the_learned_potential_A": [[1.59, 2.76, 6.57], [3.18, 2.76, 9.33], [1.59, 2.77, 12.1], [3.57, 2.74, 14.84], [5.15, 7.92, 17.14], [3.18, 5.53, 6.57], [4.77, 5.53, 9.33], [12.72, 5.53, 12.1], [5.22, 5.42, 14.79], [1.97, 2.45, 18.05], [4.77, 8.3, 6.57], [6.36, 8.29, 9.33], [0.0, 0.0, 12.1], [6.99, 8.26, 14.88], [3.72, 4.98, 17.91], [4.77, 2.76, 6.57], [6.36, 2.76, 9.33], [4.77, 2.77, 12.1], [6.96, 2.88, 14.84], [8.52, 7.76, 18.0], [6.36, 5.53, 6.57], [7.95, 5.53, 9.33], [6.36, 5.53, 12.1], [8.39, 5.51, 14.9], [5.15, 2.37, 17.17], [7.95, 8.3, 6.57], [9.54, 8.29, 9.33], [3.18, 0.0, 12.1], [10.11, 8.19, 14.79], [6.65, 5.16, 17.93], [7.95, 2.76, 6.57], [9.54, 2.76, 9.33], [7.95, 2.77, 12.1], [10.1, 2.71, 14.85], [11.5, 7.97, 17.99], [9.54, 5.53, 6.57], [11.13, 5.53, 9.33], [9.54, 5.53, 12.1], [11.66, 5.6, 14.88], [8.45, 2.09, 17.95], [11.13, 8.3, 6.57], [12.72, 8.29, 9.33], [6.36, 0.0, 12.1], [8.41, 0.07, 14.8], [9.89, 5.1, 17.51], [6.99, 6.05, 34.39], [9.97, 5.01, 33.65], [8.78, 7.09, 32.1], [8.18, 3.98, 31.35], [8.78, 7.09, 28.98], [8.18, 3.98, 28.21], [10.57, 8.13, 26.64], [9.97, 5.02, 25.87], [6.96, 6.1, 23.47], [9.96, 5.01, 22.94], [8.78, 7.14, 21.02], [11.63, 5.95, 20.71], [3.41, 3.98, 34.39], [6.39, 2.94, 33.65], [5.2, 5.02, 32.1], [4.6, 1.9, 31.35], [5.2, 5.02, 28.98], [4.6, 1.91, 28.21], [6.99, 6.05, 26.64], [6.39, 2.94, 25.87], [3.46, 3.94, 23.49], [6.44, 2.97, 22.79], [5.19, 5.03, 20.89], [8.3, 4.07, 20.69], [9.38, 1.9, 34.39], [2.82, 0.87, 33.65], [11.17, 2.94, 32.1], [5.79, 8.12, 31.35], [11.16, 2.94, 28.98], [5.8, 8.13, 28.21], [3.41, 3.98, 26.64], [2.82, 0.87, 25.87], [9.39, 1.85, 23.49], [2.83, 0.87, 22.7], [11.17, 2.9, 21.09], [4.73, 2.0, 20.47], [10.57, 8.13, 34.39], [13.55, 7.09, 33.65], [7.59, 0.87, 32.1], [11.76, 6.05, 31.35], [7.59, 0.87, 28.98], [11.76, 6.05, 28.21], [9.38, 1.91, 26.64], [13.55, 7.09, 25.87], [10.56, 8.18, 23.48], [13.52, 7.07, 22.77], [7.6, 0.87, 20.93], [5.7, 8.07, 20.45]], "relaxed_positions_A": [[1.59, 2.76, 6.57], [3.18, 2.76, 9.33], [1.59, 2.77, 12.1], [3.16, 2.83, 14.84], [4.69, 8.2, 17.48], [3.18, 5.53, 6.57], [4.77, 5.53, 9.33], [12.72, 5.53, 12.1], [4.79, 5.6, 14.86], [1.59, 2.67, 17.86], [4.77, 8.3, 6.57], [6.36, 8.29, 9.33], [0.0, 0.0, 12.1], [6.37, 8.39, 14.89], [3.24, 5.39, 17.51], [4.77, 2.76, 6.57], [6.36, 2.76, 9.33], [4.77, 2.77, 12.1], [6.38, 2.87, 14.79], [7.95, 8.2, 17.72], [6.36, 5.53, 6.57], [7.95, 5.53, 9.33], [6.36, 5.53, 12.1], [7.97, 5.63, 14.91], [4.83, 2.67, 17.39], [7.95, 8.3, 6.57], [9.54, 8.29, 9.33], [3.18, 0.0, 12.1], [9.53, 8.35, 14.87], [6.34, 5.45, 17.73], [7.95, 2.76, 6.57], [9.54, 2.76, 9.33], [7.95, 2.77, 12.1], [9.56, 2.86, 14.86], [11.11, 8.19, 17.71], [9.54, 5.53, 6.57], [11.13, 5.53, 9.33], [9.54, 5.53, 12.1], [11.12, 5.61, 14.87], [7.92, 2.62, 17.52], [11.13, 8.3, 6.57], [12.72, 8.29, 9.33], [6.36, 0.0, 12.1], [7.93, 0.08, 14.86], [9.56, 5.43, 17.71], [6.93, 5.99, 34.3], [9.91, 4.95, 33.56], [8.72, 7.03, 32.01], [8.12, 3.91, 31.26], [8.72, 7.03, 28.89], [8.12, 3.92, 28.12], [10.51, 8.06, 26.55], [9.91, 4.95, 25.78], [6.94, 5.99, 23.36], [9.91, 4.97, 22.72], [8.75, 6.99, 20.67], [11.71, 6.0, 20.56], [3.35, 3.92, 34.3], [6.33, 2.88, 33.56], [5.14, 4.95, 32.01], [4.54, 1.84, 31.26], [5.14, 4.95, 28.89], [4.54, 1.84, 28.12], [6.93, 5.99, 26.55], [6.33, 2.88, 25.78], [3.39, 3.93, 23.41], [6.32, 2.87, 22.71], [5.09, 4.94, 20.72], [8.11, 3.91, 20.56], [9.31, 1.84, 34.3], [2.75, 0.8, 33.56], [11.11, 2.88, 32.01], [5.73, 8.06, 31.26], [11.1, 2.88, 28.89], [5.74, 8.06, 28.12], [3.35, 3.92, 26.55], [2.75, 0.81, 25.78], [9.28, 1.82, 23.4], [2.78, 0.81, 22.72], [11.1, 2.9, 21.03], [4.55, 1.83, 20.51], [10.51, 8.06, 34.3], [13.49, 7.02, 33.56], [7.53, 0.8, 32.01], [11.7, 5.99, 31.26], [7.52, 0.81, 28.89], [11.7, 5.99, 28.12], [9.31, 1.84, 26.55], [13.49, 7.03, 25.78], [10.51, 8.07, 23.35], [13.5, 7.03, 22.7], [7.6, 0.81, 20.64], [5.78, 8.06, 20.56]], "largest_force_eV_per_A": 0.143}, "notes_on_the_results": {"warnings": ["Relaxation hadn't settled in the joined cell (0.14 eV/Å)."]}, "run_times": ["structure search with the learned potential PET-MAD and D3 (93 atoms): 106 s on 16 vCPUs (Intel Xeon).", "r²SCAN+rVV10 relaxation of a slab in our DFT code, 4 runs (45 to 93 atoms): 2,046 to 4,511 s each on 16 vCPUs (Intel Xeon).", "r²SCAN+rVV10 single point of a slab in our DFT code, 2 runs (45 to 93 atoms): 442 to 6,484 s each on 16 vCPUs (Intel Xeon).", "r²SCAN+rVV10 relaxation of a slab in our DFT code (48 atoms): 56 s on 16 vCPUs (Intel Xeon).", "r²SCAN+rVV10 single point of a slab in our DFT code (48 atoms): 39 s on 16 vCPUs (Intel Xeon)."]}